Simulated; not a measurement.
{"material": "amorphous C₈₄Si₁₆ at 3.062 g/cm³", "family": "covalent amorphous films", "design": {"base": "C", "second": "Si", "second_percent": 16, "third": null, "third_percent": 0, "fourth": null, "fourth_percent": 0, "packing": 101}, "method": "VASP, version 6.6.1. Learned potentials (NEP89, and with Si also a NEP fitted to PBEsol) cool six melts of 100 to 155 atoms at the design's density, with springs that keep H₂, N₂ and O₂ from forming, and with Si also keep O from bonding to C or H. Each melt is cooled at four rates, and PET-MAD anneals the lowest in energy of those with no crystallites or stacked layers, so a design can end amorphous only because it was cooled faster. r²SCAN+rVV10 (PAW, one k-point) relaxes each glass's atoms at 0 K, and gives its stresses under strains of 1.5%, in which the potential proposes how the ions follow. Directions in which it slides are pinned, which can raise a modulus and lower κ, and a cell over 1.6 times as stiff as the median is left out. On four cells, r²SCAN gives the spectrum of independent electrons, whose empty bands are raised by HSE06's shift, and a finite field gives ε∞ and the Born charges, for κ. Where those miss their sum rule by over 0.015 e an atom the field is run again, and one that stays over 0.1 is left out. The index is from that ε∞, with the spectrum's dispersion. A cell has no ε∞ where its r²SCAN gap at the field's one k-point is under 0.25 eV, or where ε∞ differs by over 1.4 times between axes, is over 20, or lies far above its own spectrum's sum. Each cell's numbers of atoms are rounded so that it has an even number of electrons. The random starts are fixed, so a design always gives the same cells, and designs a point or two apart often share some.", "check_against_measurements": {"summary": "Against measurements on deposited films, at their measured densities, this method's mean error, and its root-mean-square error in a change, were: Young's modulus 15% high and 31% (9 cases, and 4 with no value); index 31% high and 76% (10 cases, and 7 with no value); dielectric constant κ 4% low and 23% (13 cases, and 1 with no value). Over amorphous materials of all sorts, they were 1% high and 2% for 50 bond lengths, and 1% high and 13% for 53 coordination numbers. The index did no better than predicting no change. No formation energy or thermal conductivity was compared.", "properties": {"Young's modulus": {"bar": "missed, with an error in a change of 31%, against a bar of 22% and 143% for predicting no change", "least_change_taken_as_resolved": "37%"}, "dielectric constant κ": {"bar": "missed, with an error in a change of 23%, against a bar of 15% and 40% for predicting no change", "least_change_taken_as_resolved": "27%"}, "mean bond length": {"bar": "missed, with an error in a change of 2.7% among films, against a bar of 2% and 22% for predicting no change", "least_change_taken_as_resolved": "4%"}, "mean coordination number": {"bar": "missed, with an error in a change of 13% (15% among films), against a bar of 10% and 69% for predicting no change", "least_change_taken_as_resolved": "17%"}}, "failed": {"refractive index": "an error in a change of 76%, against a bar of 3.5% and 18% for predicting no change"}}, "no_result": "Too few cells gave a relaxed glass. 4 of the 6 melts ended with crystallites or stacked layers, and are left out. Cell 2 gave no response to a field. Its ε∞ was very uneven or far too large, as a level in the gap can make it, and is left out. Cell 4 gave no response to a field. Its ε∞ was very uneven or far too large, as a level in the gap can make it, and is left out.", "run_times": ["melt and quenches on learned NEPs in LAMMPS, and an anneal on PET-MAD-S 1.6, 6 runs (100 atoms): 3,969 to 6,160 s each on 4 vCPUs (AMD EPYC).", "r²SCAN+rVV10 relaxation in VASP, 2 runs (100 atoms): 856 to 1,100 s each on 16 vCPUs (AMD EPYC).", "r²SCAN response to a field in VASP, 2 runs (100 atoms): 1,143 to 1,314 s each on 16 vCPUs (AMD EPYC).", "r²SCAN+rVV10 force constants in VASP, 2 runs (100 atoms): 627 to 649 s each on 16 vCPUs (AMD EPYC).", "r²SCAN+rVV10 elastic constants in VASP, 2 runs (100 atoms): 471 to 546 s each on 16 vCPUs (Intel Xeon).", "HSE06 levels in VASP, 2 runs (100 atoms): 41 to 60 s each on 16 vCPUs (Intel Xeon).", "r²SCAN optical spectrum in VASP, 2 runs (100 atoms): 168 to 236 s each on 16 vCPUs (AMD EPYC, Intel Xeon)."]}